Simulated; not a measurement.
{"formula": "Ag2CO3", "space_group": "P2_1/m", "property": "spin–orbit splittings at the band edges", "method": {"name": "r²SCAN with spin–orbit coupling", "program": "dft", "known_error": "In our tests on 11 semiconductors with no atom heavier than tellurium, r²SCAN's split-off energies were typically 5% under the measured ones (in Carrier and Wei, arXiv:cond-mat/0403409), while its gaps are usually too narrow, and its spin splittings have had only one test against measurement (Sakano et al., arXiv:1205.3005)."}, "notes": ["The bands, and so the gap, were made self-consistent with spin–orbit coupling, with no atom moved.", "The crystal has an inversion, which with time reversal keeps every level twofold, so no band's spins are split.", "Coordinates of k are in the reciprocal axes of the conventional cell.", "The remaining notes are on the crystal's structure and ground state.", "r²SCAN puts Cu's and Ag's filled d levels too high, so such a compound's gap is typically 0.8 to 1.5 eV too narrow, and can close."], "structure": {"cell": {"a": 3.181, "b": 9.642, "c": 4.905, "beta": 93.65}, "sites": [["Ag", "4f", 0.2363, 0.0716, 0.2007], ["C", "2e", 0.7977, 0.25, 0.7146], ["O", "2e", -0.0256, 0.25, 0.9601], ["O", "4f", 0.2897, 0.6348, 0.4069]], "relaxed_in": "r²SCAN", "starting_structure": "a calculated one from the Alexandria database"}, "values": {"r²SCAN_gap_without_the_coupling_eV": 0.81, "r²SCAN_gap_with_the_coupling_eV": 0.81, "valence_top_at": "near k = (0.03, 0, 0.48)", "conduction_bottom_at": "Γ", "valence_spin_splitting_meV": 0, "valence_spin_splitting_coefficient_α_eV_Å": 0, "conduction_spin_splitting_meV": 0, "conduction_spin_splitting_coefficient_α_eV_Å": 0}, "measured": ["Measured: band gap 2.5 eV (monoclinic).", "Measured: optical gap 2.36 eV (from a Tauc plot for an indirect gap, at an unstated temperature, by diffuse reflectance, on a powder)."], "ground_state": {"method": "r²SCAN", "program": "dft", "energy_above_hull_meV_per_atom": 0, "magnetic_order": "none"}, "notes_on_the_results": {"notes": ["Without the coupling, neither edge is a threefold level that lies clear of the other bands, so no split-off energy is given."]}, "run_times": {"this_property": ["r²SCAN+SOC single point with band energies (12 atoms, 96 k-points, with a search for the band edges over many further k-points): 12 s on 16 vCPUs (AMD EPYC)."]}}